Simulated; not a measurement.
{"series": "The (212) twin boundary in rutile crystals", "what_changes": "the crystal", "about": "These values are gathered from the members' own records, and the series may have further members that aren't given here. A pair of members is compared in the methods that have both. The methods disagree on it if two put it in opposite orders, each by more than any stated margin, and it's otherwise too close to tell if one is within that margin. Signs are counted likewise. A percentage is null where the mean size is within the margin. Agreement between methods doesn't show that they're right.", "quantities": [{"quantity": "the boundary's energy, in J/m²", "methods_and_checks": ["DFT at 0 K in the DFT code, on the lowest form that a search with potentials found, but for any that was set aside. r²SCAN relaxed it, and HSE06 and PBEsol are single points, scaled to their own bulk volumes. The boundary has the crystal's own composition. The parted faces keep the boundary's repeat, with no larger reconstruction, and may keep part of the boundary. A larger repeat or a further search may find a weaker cut. Too few measurements could be compared to pass or fail our energies of oxides' boundaries. The mean error of r²SCAN was 0.83 J/m² for 2 loosely measured polycrystals, MgO and Al₂O₃ (45% of their size). Two or three ordered boundaries stood for each."], "members": [{"member": "SnO2", "r²SCAN": 1.411, "HSE06": 1.434, "PBEsol": 1.211}, {"member": "TiO2", "note": "In our r²SCAN runs a stack of (101) twins, which is the α-PbO₂ structure, lies below rutile, so a boundary can gain by growing it. The grains are distorted even in their middles (an atom's neighbours lie up to 0.13 Å from their places), so the two boundaries interact. ", "r²SCAN": 0.836, "HSE06": 0.882, "PBEsol": 0.71}], "agreement": {"margin": 0.02, "all methods": {"on_each_member's_sign": {"agree": 2, "disagree": 0}, "on_each_pair's_order": {"agree": 1, "disagree": 0}}, "HSE06 against r²SCAN": {"on_each_member's_sign": {"agree": 2, "disagree": 0}, "on_each_pair's_order": {"agree": 1, "disagree": 0}, "mean_difference": 0.0345, "mean_absolute_difference_as_percent_of_the_mean_size": 3.1, "mean_absolute_difference_in_changes_between_members_as_percent_of_their_mean_size": 4.0}, "PBEsol against r²SCAN": {"on_each_member's_sign": {"agree": 2, "disagree": 0}, "on_each_pair's_order": {"agree": 1, "disagree": 0}, "mean_difference": -0.163, "mean_absolute_difference_as_percent_of_the_mean_size": 14.5, "mean_absolute_difference_in_changes_between_members_as_percent_of_their_mean_size": 12.9}}}, {"quantity": "the work of separation, in J/m²", "methods_and_checks": ["DFT at 0 K in the DFT code, on the lowest form that a search with potentials found, but for any that was set aside. r²SCAN relaxed it, and HSE06 and PBEsol are single points, scaled to their own bulk volumes. The boundary has the crystal's own composition. The parted faces keep the boundary's repeat, with no larger reconstruction, and may keep part of the boundary. A larger repeat or a further search may find a weaker cut. Too few measurements could be compared to pass or fail our energies of oxides' boundaries. The mean error of r²SCAN was 0.83 J/m² for 2 loosely measured polycrystals, MgO and Al₂O₃ (45% of their size). Two or three ordered boundaries stood for each."], "members": [{"member": "SnO2", "r²SCAN": 2.58, "HSE06": 2.3, "PBEsol": 2.32}, {"member": "TiO2", "note": "In our r²SCAN runs a stack of (101) twins, which is the α-PbO₂ structure, lies below rutile, so a boundary can gain by growing it. The grains are distorted even in their middles (an atom's neighbours lie up to 0.13 Å from their places), so the two boundaries interact. ", "r²SCAN": 1.5, "HSE06": 1.21, "PBEsol": 1.33}], "agreement": {"margin": 0.04, "all methods": {"on_each_member's_sign": {"agree": 2, "disagree": 0}, "on_each_pair's_order": {"agree": 1, "disagree": 0}}, "HSE06 against r²SCAN": {"on_each_member's_sign": {"agree": 2, "disagree": 0}, "on_each_pair's_order": {"agree": 1, "disagree": 0}, "mean_difference": -0.285, "mean_absolute_difference_as_percent_of_the_mean_size": 14.0, "mean_absolute_difference_in_changes_between_members_as_percent_of_their_mean_size": 0.9}, "PBEsol against r²SCAN": {"on_each_member's_sign": {"agree": 2, "disagree": 0}, "on_each_pair's_order": {"agree": 1, "disagree": 0}, "mean_difference": -0.215, "mean_absolute_difference_as_percent_of_the_mean_size": 10.5, "mean_absolute_difference_in_changes_between_members_as_percent_of_their_mean_size": 8.3}}}, {"quantity": "the excess volume, in Å³/Å²", "methods_and_checks": ["DFT at 0 K in the DFT code, on the lowest form that a search with potentials found, but for any that was set aside. r²SCAN relaxed it, and HSE06 and PBEsol are single points, scaled to their own bulk volumes. The boundary has the crystal's own composition. The parted faces keep the boundary's repeat, with no larger reconstruction, and may keep part of the boundary. A larger repeat or a further search may find a weaker cut. Too few measurements could be compared to pass or fail our energies of oxides' boundaries. The mean error of r²SCAN was 0.83 J/m² for 2 loosely measured polycrystals, MgO and Al₂O₃ (45% of their size). Two or three ordered boundaries stood for each."], "members": [{"member": "SnO2", "r²SCAN": 0.02}, {"member": "TiO2", "note": "In our r²SCAN runs a stack of (101) twins, which is the α-PbO₂ structure, lies below rutile, so a boundary can gain by growing it. The grains are distorted even in their middles (an atom's neighbours lie up to 0.13 Å from their places), so the two boundaries interact. ", "r²SCAN": 0.03}]}]}